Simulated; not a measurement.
{"formula": "KBH4", "space_group": "P4_2/nmc", "property": "point defect", "of": {"defect": "K vacancy"}, "method": {"name": "HSE06 supercell at one k-point, with the atoms held where r²SCAN left them after a search in PBEsol, and corrected for its size", "program": "VASP 6.6.1, with our DFT code for the band gap and the permittivities, and pydefect 0.10.1 for the correction"}, "notes": ["Charges from +3 to −1 were calculated, in a supercell of 96 atoms whose images lie 11.4 Å apart. There, at one mean-value k-point, away from Γ, VASP relaxed 14 defect structures with PBEsol, and then, with r²SCAN, the best at each charge that the defect held. A relaxation stops, often at its first step in the second functional, once it is predicted to gain under 4 meV more in the first or 8 meV in the second, and that gain is counted. One that runs out of steps may have up to 50 meV left. The size correction (after Kumagai and Oba) uses a static permittivity of 4.2 to 4.6 by axis.", "VASP then ran HSE06 on six of the defect's structures and on the perfect cell, with the atoms held. Those are the states that were stable in r²SCAN or might become so, and the hybrid hasn't tested any other charge. The valence-band top is the perfect cell's highest level, moved by r²SCAN's step from its k-point to the true top, and the gap of 7.4 eV is HSE06's by our DFT code.", "Only the nearest neighbours are listed, so longer bonds may be left out.", "The remaining notes are on the crystal's structure and ground state.", "The gap in r²SCAN is typically 20 to 30% too narrow, by our tests."], "caution": "Some of these results are doubtful; see the notes after them.", "structure": {"origin_choice": 2, "cell": {"a": 4.676, "c": 6.555}, "sites": [["K", "2a", 0.75, 0.25, 0.75], ["B", "2b", 0.75, 0.25, 0.25], ["H", "8g", 0.25, 0.5362, 0.6423]], "relaxed_in": "r²SCAN", "starting_structure": "a measured one, of the deuterated compound, from the Crystallography Open Database"}, "values": {"host_band_gap_eV": 7.4, "stable_charges": [3, 1, -1], "transition_levels": [{"charges": "+3/+1", "above_valence_band_eV": 1.76, "below_conduction_band_eV": 5.64}, {"charges": "+1/-1", "above_valence_band_eV": 2.98, "below_conduction_band_eV": 4.42}]}, "ground_state": {"method": "r²SCAN", "program": "our DFT code", "energy_above_hull_meV_per_atom": 0, "magnetic_order": "none"}, "notes_on_the_results": {"notes": ["As the Fermi level rises through the gap, the defect's charge goes from +3 to +1, then −1. (+3/+1) lies 1.76 eV above the valence-band top and 5.64 eV below the conduction-band bottom. It takes more than one electron at once (negative U), and there the charge +2 lies 1.27 eV higher. (+1/−1) lies 2.98 eV above the valence-band top and 4.42 eV below the conduction-band bottom. It takes more than one electron at once (negative U), and there the charge 0 lies 1.42 eV higher.", "Counting from the valence-band top, the study from r²SCAN's energies, in the same gap, has (+3/+1) at 1.66 eV; (+1/−1) at 2.87 eV.", "At a charge of −1, its 12 nearest H (at first 2.76 to 2.79 Å away) move about 0.1 Å outwards, and its 6 nearest B (at first 3.28 to 3.31 Å away) move about 0.1 Å outwards. At a charge of +1, one H atom nearby moves 2.9 Å, into the empty site, and then has 1 H at 0.89 Å, while 5 other H atoms move 1.6 to 2.7 Å towards the site. At a charge of +3, one H atom nearby moves 2.7 Å, and then has 1 B at 1.19 Å, while 9 other H atoms move 1.5 to 2.7 Å, and two H have formed a bond of 0.87 Å.", "HSE06 often makes so wide a gap too narrow, by a few tenths of an eV or, in the widest, by over 2 eV, so levels may lie further from one edge or both than is given, and one just inside the true gap may be missed."], "on_the_method": {"known_error": "This sort of defect wasn't checked systematically, but donors' levels deeper than 0.1 eV were 0.3 eV from measured ones on average, and anion vacancies' 0.5 eV."}}, "run_times": {"this_property": ["Our DFT code, r²SCAN single point (12 atoms, 64 k-points): 6 s on 4 vCPUs (AMD EPYC).", "Our DFT code, HSE06 single point with band energies (12 atoms, 32 k-points, bands at 2 k-points): 12 s on 16 vCPUs (AMD EPYC).", "Our DFT code, r²SCAN single point with band energies (12 atoms, 180 k-points, bands at 4 k-points): 8 s on 4 vCPUs (AMD EPYC).", "Our DFT code, r²SCAN DFPT Γ-point phonons, permittivity and Born charges with their ground state (12 atoms, 64 k-points, further k-points of its own for the field's response): 12 s on 16 vCPUs (AMD EPYC).", "pydefect, finite-size charge corrections, 29 runs: 2 to 4 s each on 4 vCPUs, summing to 75 s.", "Its runs, timed or not, include those on the perfect crystal, and the semilocal search for the defect's structures."]}}